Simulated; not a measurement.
{"formula": "Li2RaSe2", "space_group": "I4/mmm", "property": "spin–orbit splittings at the band edges", "method": {"name": "r²SCAN with spin–orbit coupling", "program": "dft", "known_error": "In our tests on 11 semiconductors with no atom heavier than tellurium, r²SCAN's split-off energies were typically 5% under the measured ones (in Carrier and Wei, arXiv:cond-mat/0403409), while its gaps are usually too narrow, and its spin splittings have had only one test against measurement (Sakano et al., arXiv:1205.3005)."}, "notes": ["The bands, and so the gap, were made self-consistent with spin–orbit coupling, with no atom moved.", "The crystal has an inversion, which with time reversal keeps every level twofold, so no band's spins are split.", "The remaining notes are on the crystal's structure and ground state.", "Nearly all the compounds of Ra from which the hull is built are copies of like elements' compounds, so a missing competing phase is likelier than usual.", "The gap in r²SCAN is typically 20 to 30% too narrow, by our tests."], "caution": "Some of these results are doubtful; see the notes after them.", "values": {"r²SCAN_gap_without_the_coupling_eV": 2.42, "r²SCAN_gap_with_the_coupling_eV": 2.34, "valence_top_at": "Γ", "conduction_bottom_at": "Γ", "valence_spin_splitting_meV": 0, "valence_spin_splitting_coefficient_α_eV_Å": 0, "conduction_spin_splitting_meV": 0, "conduction_spin_splitting_coefficient_α_eV_Å": 0}, "structure": {"cell": {"a": 4.206, "c": 13.656}, "sites": [["Li", "4d", 0, 0.5, 0.25], ["Ra", "2a", 0, 0, 0], ["Se", "4e", 0, 0, 0.3594]], "relaxed_in": "r²SCAN", "starting_structure": "a guess, made by putting other elements into another crystal's structure, with its cell estimated from like compounds, by learned potentials and a fit to DFT's volumes"}, "ground_state": {"method": "r²SCAN", "program": "dft", "energy_above_hull_meV_per_atom": 10, "magnetic_order": "none"}, "notes_on_the_results": {"notes": ["Without the coupling, the valence edge at Γ has three levels within 308 meV. With it, the second pair of levels there lies 232 meV lower than the first, and the third 692 meV lower. The closest fit to one threefold level has a split-off energy of 529 meV. That doesn't count as a value, since levels so far apart may be unrelated, and fit by chance.", "Without the coupling, the conduction edge isn't a threefold level that lies clear of the other bands, so it gets no split-off energy."]}, "run_times": {"this_property": ["r²SCAN+SOC single point with band energies (5 atoms, 72 k-points, with a search for the band edges over many further k-points): 24 s on 16 vCPUs (Intel Xeon)."]}}